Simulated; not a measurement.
{"formula": "Sr10(PO4)6S", "space_group": "P-3", "property": "lattice thermal conductivity", "of": {"temperature_K": 300}, "method": {"name": "the phonons' Boltzmann equation with three-phonon, four-phonon and isotope scattering, and wave-like tunnelling between branches, on forces from r²SCAN", "program": "The DFT code, and phono3py 4.13, with our own scripts for the force constants, the four-phonon rates and the isotopes' scattering", "known_error": "In our test of r²SCAN near 300 K on 44 crystals that are bonded in three dimensions, it lay typically 13% above single crystals' measured values and 50% above polycrystals', and one in ten was off by a factor of 2. Our first tests had four-phonon rates from the quartic constants alone. With this record's method, on r²SCAN's or r²SCAN+rVV10's forces from the DFT code, 68 crystals' conductivities near 300 K lay a median of 12% above their measured values, and missed them by a factor of 1.3 on average. Most of those have no molecular ion."}, "notes": ["The conductivity is a mean over directions, for the perfect lattice as it is at 0 K, whether or not that survives to this temperature.", "The force constants were fitted to the forces in 48 randomly displaced supercells, with Born charges found by perturbation theory with r²SCAN.", "The strongest bonds set the cubic forces' share, which says little of a loosely held atom.", "The carriers' medians are weighted by the heat that each mode carries, and that of the free path needn't be the product of the other two. These medians follow whichever modes still carry the heat, so more scattering can raise them.", "Branches are counted from the lowest at each wavevector.", "The phonons' mesh has 125 wavevectors, and a listed mode's share of the heat is that of all its equivalent wavevectors together. The modes nearest Γ also stand for the longer waves that the mesh misses, so their shares, and those of the lowest frequencies, depend on the mesh. The four-phonon rates are sampled at random, so the lifetime and share of a mode that is scattered mostly that way can be far off.", "Tunnelling between branches is in the conductivity, and is left out of the shares of the heat and of the medians.", "An element's sites are numbered in the order in which the structure lists them.", "Wavevectors q are in the reciprocal axes of the conventional cell.", "The remaining notes are on the crystal's structure and ground state.", "The gap in r²SCAN is typically 20 to 30% too narrow, by our tests."], "values": {"conductivity_W_per_m_K": 1.1, "conductivity_by_axis_W_per_m_K": {"a": 0.96, "b": 0.96, "c": 1.3}, "isotopically_pure_conductivity_W_per_m_K": 1.1, "conductivity_in_100_nm_grains_W_per_m_K": 0.99, "conductivity_by_axis_within_one_100_nm_grain_W_per_m_K": {"a": 0.89, "b": 0.89, "c": 1.2}, "frequency_below_which_heat_is_carried_in_100_nm_grains_cm-1": {"50%": 69, "90%": 163}, "percent_of_heat_by_the_lowest_three_branches_in_100_nm_grains": 35, "lattice_thermal_diffusivity_mm2_per_s": 0.54, "isochoric_heat_capacity_MJ_per_m3_K": 2.02, "heat_carriers": {"median_free_path_nm": 9.1, "median_speed_km_per_s": 2.6, "median_lifetime_ps": 3.4, "percent_of_heat_capacity_that_carries_half_the_heat": 0.43}, "frequency_below_which_heat_is_carried_cm-1": {"50%": 63, "90%": 154}, "percent_of_heat_by_frequency_cm-1": {"0 to 25": 16, "25 to 50": 19, "50 to 75": 35, "75 to 100": 10, "100 to 125": 5, "125 to 150": 4, "150 to 175": 3, "175 to 200": 1, "200 to 225": 1, "225 to 250": 1, "over 250": 4}, "percent_of_heat_by_branch": {"1": 14, "2": 20, "3": 5, "4": 3, "5": 3, "6": 2, "7 to 123": 52}, "modes_that_carry_the_most_heat": [{"branch": 2, "at": "q = (1/5, 0, 0)", "equivalent_wavevectors": 6, "frequency_cm-1": 25, "speed_km_per_s": 3.0, "lifetime_ps": 14, "percent_of_heat": 9.3}, {"branch": 7, "at": "q = (1/5, 0, 1/5)", "equivalent_wavevectors": 6, "frequency_cm-1": 69, "speed_km_per_s": 4.8, "lifetime_ps": 4.4, "percent_of_heat": 8.2}, {"branch": 7, "at": "q = (0, 0, 1/5)", "equivalent_wavevectors": 2, "frequency_cm-1": 56, "speed_km_per_s": 5.7, "lifetime_ps": 5.8, "percent_of_heat": 6.7}, {"branch": 1, "at": "q = (1/5, 0, 0)", "equivalent_wavevectors": 6, "frequency_cm-1": 23, "speed_km_per_s": 2.7, "lifetime_ps": 12, "percent_of_heat": 6.6}, {"branch": 7, "at": "q = (0, 1/5, 1/5)", "equivalent_wavevectors": 6, "frequency_cm-1": 71, "speed_km_per_s": 4.9, "lifetime_ps": 3.4, "percent_of_heat": 6.5}, {"branch": 2, "at": "q = (1/5, 0, 1/5)", "equivalent_wavevectors": 6, "frequency_cm-1": 38, "speed_km_per_s": 3.0, "lifetime_ps": 5.3, "percent_of_heat": 3.7}, {"branch": 1, "at": "q = (0, 0, 1/5)", "equivalent_wavevectors": 2, "frequency_cm-1": 29, "speed_km_per_s": 2.9, "lifetime_ps": 10, "percent_of_heat": 2.9}, {"branch": 2, "at": "q = (0, 0, 1/5)", "equivalent_wavevectors": 2, "frequency_cm-1": 29, "speed_km_per_s": 2.9, "lifetime_ps": 10, "percent_of_heat": 2.9}], "heat_capacity_weighted_anharmonic_linewidth_percent_of_frequency": 3.6, "cubic_forces_at_classical_thermal_displacements_percent_of_harmonic": 14, "four_phonon_percent_of_heat_carrying_phonons_scattering": 24, "tunnelling_percent_of_conductivity": 37}, "structure": {"cell": {"a": 9.825, "c": 7.216}, "sites": [["Sr", "2d", "1/3", "2/3", 0.0192], ["Sr", "2d", "1/3", "2/3", 0.5212], ["Sr", "6g", 0.0133, 0.2584, 0.7583], ["P", "6g", 0.0299, 0.3993, 0.2527], ["O", "6g", 0.0661, 0.312, 0.4056], ["O", "6g", 0.0999, 0.3813, 0.0694], ["O", "6g", 0.1135, 0.5778, 0.2936], ["O", "6g", 0.1495, 0.6697, 0.7613], ["S", "1a", 0, 0, 0]], "relaxed_in": "r²SCAN", "starting_structure": "a measured one from the Crystallography Open Database"}, "ground_state": {"method": "r²SCAN", "program": "dft", "energy_above_hull_meV_per_atom": 0, "magnetic_order": "none"}, "notes_on_the_results": {"notes": ["The isotopes' scattering is by Tamura's formula, with each atom's density of modes from our own sum over 8,130 wavevectors, in place of phono3py's widths.", "The four-phonon rates are our own sum of the golden rule. Beside the quartic constants, their amplitude has the cubic ones in second order, which cancel much of the quartic term where stiff bonds swing.", "Resonances, which the three-phonon rates already count, are subtracted from the four-phonon ones, and a rate that then falls below zero is set to zero.", "The mean conductivity may not be converged, since in the relaxation-time approximation it changes by 16% between a coarser mesh of phonons and this one.", "The values along a and b are rough, since in the relaxation-time approximation they change by 27% between a coarser mesh of phonons and this one.", "The conductivity would be 23% higher without four-phonon scattering, and unchanged in the relaxation-time approximation.", "Our own correction for the longest sound waves, which phono3py's mesh samples poorly, gives 13% of the conductivity.", "The grains' walls are taken to scatter every phonon. The conductivity in grains includes 0.40 W/(m K) of tunnelling, which was calculated again with the walls' scattering added to the modes' widths. The values by axis within one grain include tunnelling.", "Tunnelling isn't calculated again for the mean values without four-phonon scattering and with one isotope of each element, but is held at 0.40 W/(m K).", "By the fitted force constants, the lowest optical mode at Γ is 41 cm⁻¹, moving the atoms mostly perpendicular to c, with 56% of its kinetic energy on Sr (33% on Sr2 and 20% on Sr3) and 40% on O (21% on O1); and the lowest mode of the waves that double the cell, at M, is 39 cm⁻¹, with 52% of its kinetic energy on Sr (34% on Sr3 and 17% on Sr2) and 38% on O (24% on O1). Under 40 cm⁻¹ the fit can be off by tens of cm⁻¹, and can hide a weak instability. A mode can be low because its atoms are heavy, so these shares needn't show which atom is held most loosely.", "A separate calculation of its harmonic spectrum, by frozen waves, found no imaginary mode at its own wavevectors."]}, "run_times": {"this_property": ["Drawing of randomly displaced supercells: 4 s on 4 vCPUs (AMD EPYC).", "r²SCAN single point, 52 runs: from 13 s (123 atoms, 2 k-points) to 41 s (205 atoms, 2 k-points) on 16 vCPUs (AMD EPYC), summing to 21 min.", "r²SCAN DFPT permittivity and Born charges with their ground state (41 atoms, 18 k-points, further k-points of its own for the field's response): 36 s on 16 vCPUs (AMD EPYC).", "phono3py and our own script, phonon Boltzmann transport with three-phonon scattering and randomly sampled four-phonon processes, after a fit of force constants to given forces (41 atoms, 125 three-phonon q-points): 12 min on 16 vCPUs (AMD EPYC).", "Together these used 9.0 vCPU-hours."]}}